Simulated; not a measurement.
{"formula": "HfTaW14", "space_group": "Cmmm", "property": "electric field gradients and quadrupole couplings", "method": {"name": "r²SCAN", "program": "dft", "known_error": "In our tests on 74 crystals, 83 quadrupole couplings of various elements lay typically 10% from the measured ones, and within 25% four times in five, though small ones can be far off."}, "notes": ["The gradients are for atoms at rest. Vzz is the tensor's principal value of largest size. A coupling is the size of eQVzz/h, for the isotope's tabulated quadrupole moment Q (Stone, IAEA, INDC(NDS)-0833, 2021). A site's number counts its element's sites in the structure's order.", "Spin–orbit coupling is left out, which can move the gradients at and beside Hf, Ta and W. In our tests it moved some heavy elements' by next to nothing, and Bi's in Bi₂Se₃ by over half.", "We haven't compared a gradient at W1, W2, W3, W4, W5 and W6 with measurement, so the known error doesn't cover it."], "caution": "Some of these results are doubtful; see the notes after them.", "structure": {"cell": {"a": 6.375, "b": 9.031, "c": 9.025}, "sites": [["Hf", "2a", 0, 0, 0], ["Ta", "2b", 0.5, 0, 0], ["W", "2c", 0.5, 0, 0.5], ["W", "2d", 0, 0, 0.5], ["W", "4e", 0.25, 0.25, 0], ["W", "4f", 0.25, 0.25, 0.5], ["W", "8n", 0, 0.2499, 0.2515], ["W", "8o", 0.2515, 0, 0.257]], "relaxed_in": "r²SCAN", "starting_structure": "a calculated one from the Alexandria database"}, "values": {"sites": {"Hf": {"Vzz_1e21_V_per_m2": 2.63, "asymmetry": 0.17, "Vzz_axis": "along c", "isotope": "177Hf", "quadrupole_coupling_size_MHz": 215, "highest_NQR_line_MHz": 45.9}, "Ta": {"Vzz_1e21_V_per_m2": -4.28, "asymmetry": 0.64, "isotope": "181Ta", "quadrupole_coupling_size_MHz": 328, "highest_NQR_line_MHz": 67.2}, "W1": {"Vzz_1e21_V_per_m2": -3.29, "asymmetry": 0.64}, "W2": {"Vzz_1e21_V_per_m2": -2.62, "asymmetry": 0.34}, "W3": {"Vzz_1e21_V_per_m2": 11.0, "asymmetry": 0.16}, "W4": {"Vzz_1e21_V_per_m2": -3.97, "asymmetry": 0.62}, "W5": {"Vzz_1e21_V_per_m2": 2.81, "asymmetry": 0.55}, "W6": {"Vzz_1e21_V_per_m2": 5.78, "asymmetry": 0.42}}}, "ground_state": {"method": "r²SCAN", "program": "dft", "energy_above_hull_meV_per_atom": 40, "magnetic_order": "none"}, "notes_on_the_results": {"notes": ["At Hf, a coarser mesh of k-points changes the gradient by 13%.", "At Ta, W1, W2, W3, W4, W5 and W6, a coarser mesh of k-points may change the gradient by up to a quarter, or by 0.04 × 10²¹ V/m² where it is small."]}, "run_times": {"this_property": ["r²SCAN single point with electric field gradients, 2 runs (16 atoms): 9 s (400 k-points) and 16 s (768 k-points) on 16 vCPUs (AMD EPYC)."]}}